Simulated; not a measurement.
{"formula": "Na2PbV2O7", "space_group": "R32", "property": "spin–orbit splittings at the band edges", "method": {"name": "r²SCAN with spin–orbit coupling", "program": "dft", "known_error": "In our tests on 11 semiconductors with no atom heavier than tellurium, r²SCAN's split-off energies were typically 5% under the measured ones (in Carrier and Wei, arXiv:cond-mat/0403409), while its gaps are usually too narrow, and its spin splittings have had only one test against measurement (Sakano et al., arXiv:1205.3005)."}, "notes": ["The bands, and so the gap, were made self-consistent with spin–orbit coupling, with no atom moved.", "Coordinates of k are in the reciprocal axes of the conventional cell.", "The remaining notes are on the crystal's structure and ground state.", "In a chromate or an alkali metal's vanadate, the gap in r²SCAN can be too wide, as four were by 15 to 23% in our tests.", "With spin–orbit coupling a gap in r²SCAN is usually too narrow, so it needn't be nearer the real one than the gap without."], "values": {"r²SCAN_gap_without_the_coupling_eV": 3.24, "r²SCAN_gap_with_the_coupling_eV": 3.13, "valence_top_at": "zone-boundary point k = (0, 0, 1.5)", "conduction_bottom_at": "near k = (0.39, 0, 0.72)", "valence_spin_splitting_meV": 0, "valence_spin_splitting_coefficient_α_eV_Å": "under 0.05", "conduction_spin_splitting_meV": 80, "conduction_spin_splitting_coefficient_α_eV_Å": 0.36}, "structure": {"cell": {"a": 5.83, "c": 22.976}, "sites": [["Na", "6c", 0, 0, 0.2656], ["Pb", "3a", 0, 0, 0], ["V", "6c", 0, 0, 0.4225], ["O", "3b", 0, 0, 0.5], ["O", "18f", 0.0255, 0.2846, 0.6023]], "relaxed_in": "r²SCAN", "starting_structure": "a calculated one from the Alexandria database"}, "ground_state": {"method": "r²SCAN", "program": "dft", "energy_above_hull_meV_per_atom": 76, "magnetic_order": "none"}, "notes_on_the_results": {"notes": ["Without the coupling, neither edge is a threefold level that lies clear of the other bands, so no split-off energy is given.", "Spins at the valence edge: the band's two branches lie within 1 meV of each other. Near the zone-boundary point k = (0, 0, 1.5) they have no splitting that is linear in k, or one with a coefficient under 0.05 eV Å.", "Spins at the conduction edge: the band's two branches lie 80 meV apart. The edge lies 0.151 Å⁻¹ from the zone-boundary point k = (0.5, 0, 0.5), where time reversal makes them meet, and 26 meV lower than the band there. Near that point they part by 2αk, with a linear coefficient α of 0.36 eV Å roughly along [3 1 −1], 0.18 roughly along [3 1 1], and next to nothing at right angles to both. The spins circle round the point at right angles to k, in Rashba's pattern. Their component along any one axis makes up at most 78% of their squared length, with each direction of k weighted by its splitting squared. The points that are equivalent to it, or nearly, have other axes, and over them all the share is 47%. Rashba's pattern makes up 86% of the spins' squared length, with the same weights."]}, "run_times": {"this_property": ["r²SCAN+SOC single point with band energies (12 atoms, 49 k-points, with a search for the band edges over many further k-points): 39 s on 16 vCPUs (Intel Xeon)."]}}